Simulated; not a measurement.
{"formula": "In2S3", "space_group": "I4_1/amd", "property": "point defect", "of": {"defect": "S vacancy", "site": ["S", "16h", 0, 0.0066, 0.7493]}, "method": {"name": "r²SCAN supercell at one k-point, searched from several starting structures in PBEsol, corrected for its size, and set against HSE06's band edges", "program": "VASP 6.6.1, with our DFT code for the band edges and the permittivity, and pydefect 0.10.1 for the correction", "known_error": "Seven anion vacancies' levels were 0.6 eV from measured ones on average; formation energies were 0.5 eV off for Schottky and Frenkel pairs, nearly all in halides, and a like calculation of neutral oxygen vacancies was 0.8 eV off."}, "notes": ["Only the nearest neighbours are listed, so longer bonds may be left out.", "The remaining notes are on the crystal's structure and ground state.", "The gap in r²SCAN is typically 20 to 30% too narrow, by our tests."], "caution": "Some of these results are doubtful; see the notes after them.", "structure": {"origin_choice": 2, "cell": {"a": 7.678, "c": 32.653}, "sites": [["In", "8c", 0, 0, 0], ["In", "8e", 0, 0.25, 0.2045], ["In", "16h", 0, 0.018, 0.6679], ["S", "16h", 0, 0.0066, 0.7493], ["S", "16h", 0, 0.0118, 0.0778], ["S", "16h", 0, 0.0217, 0.4129]], "relaxed_in": "r²SCAN", "starting_structure": "a measured one from the Crystallography Open Database"}, "values": {"host_band_gap_eV": 1.87, "stable_charges": null, "transition_levels": [{"charges": "+2/+1", "above_valence_band_eV": null, "below_conduction_band_eV": null}, {"charges": "+1/0", "above_valence_band_eV": null, "below_conduction_band_eV": null}], "formation_energy_with_fermi_level_at_valence_band_top_eV": {"+2": -2.0, "+1": null, "0": 1.02}, "formation_energy_with_fermi_level_in_mid_gap_eV": null, "growth_for_these_energies": {"favours_the_defect": "most", "chemical_potentials_from_elements_at_0_K_eV": {"S": -1.03}, "in_equilibrium_with": ["solid InS from the Materials Project"]}, "opposite_growth": {"chemical_potentials_from_elements_at_0_K_eV": {"S": 0.0}, "in_equilibrium_with": ["elemental S"], "adds_to_formation_energy_eV": 1.03}, "unpaired_electrons": {"+2": 0, "+1": 1, "0": 0}}, "ground_state": {"method": "r²SCAN", "program": "our DFT code", "energy_above_hull_meV_per_atom": 0, "magnetic_order": "none"}, "notes_on_the_results": {"notes": ["Charges from +2 to 0 were calculated, in a supercell of 80 atoms whose images lie 10.9 Å apart. There, at one mean-value k-point, away from Γ, VASP relaxed ten defect structures with PBEsol, and then, with r²SCAN, the best at each charge that the defect held. A relaxation stops, often at its first step in the second functional, once it is predicted to gain under 4 meV more in the first or 8 meV in the second, and that gain is counted. One that runs out of steps may have up to 50 meV left. The size correction (after Kumagai and Oba) uses a static permittivity of 12.2 to 12.8 by axis. Of three sites it is on the one that is lowest at a charge of +2, by 0.14 and 0.85 eV in PBEsol. Its other charges were started only there, and on another site its levels may differ.", "Aligned by the mean electrostatic potential, HSE06's valence-band top lies 0.39 eV below r²SCAN's, and its conduction-band bottom 0.08 eV above r²SCAN's, whose gap is 1.40 eV with the supercell's settings. Unless it is said below, a deep level stays put while those edges move, so its depth changes by that edge's shift.", "At a charge of +2, one In atom nearby moves 2.3 Å away from the site, and then has 6 S at 2.63 to 2.74 Å. At a charge of 0, its 4 nearest In (at first 2.48 to 2.68 Å away) move by up to 0.2 Å outwards and 0.8 Å inwards. At a charge of +1 the defect has the localised electron. 27% of its orbital is on one In, with 15% in all on two more In, up to 5.4 Å away. The first In's 6 bonds to S, of 2.63 to 2.74 Å, lengthen by between 0.05 and 0.12 Å.", "The following capture's numbers are only for information, and aren't settled, since the energy of one of its two charges isn't. At a charge of +1 the defect can capture a hole from the valence-band top, which frees 1.46 eV. The atoms then move, by 2.2 amu^½ Å in mass-weighted distance, and give 0.33 eV to phonons, so the emission peaks at 1.13 eV. Of that relaxation, 0.12 eV is the correction for the cell's size, mostly for the ions' polarisation beyond it. The motion and its forces are only those within the cell. By the forces that set off that motion, the phonons' mean energy is 32 meV, and so the Huang–Rhys factor is 10. That makes the band 0.24 eV wide at half its height in the cold, and 0.32 eV at 300 K. The two states' parabolas cross 0.98 eV up, which is the classical barrier to capture without light. Any error in HSE06's gap passes into these energies.", "No run was made at a negative charge, since the search stops where PBEsol shows no level of the defect's own for more electrons, so such a state isn't ruled out.", "At a charge of +1 the electron is loosely trapped. In our tests such ones came out up to 1.1 eV deeper than in HSE06, so that charge's energy and levels aren't settled. That charge may be the lowest in mid-gap, so the energy there isn't settled. With the Fermi level at the valence-band top, In on S's site and a distant vacancy of In together cost 0.9 eV less, so there this vacancy may turn into such a pair.", "These numbers aren't settled, and are only for information. The charges that came out stable are +2, +1 and 0. With the Fermi level at the valence-band top, the formation energy came out at −0.54 eV at a charge of +1. A localised carrier's energy is from an orbital of the distorted cell without it, and moves with its band edge from r²SCAN to HSE06. Counted from the valence-band top, the runs put the level (+2/+1) at 1.46 eV and the level (+1/0) at 1.56 eV. In mid-gap the formation energy came out at −0.14 eV.", "With the Fermi level less than 1.00 eV above the valence-band top its energy is below zero, so it would form until it had pushed the Fermi level back."]}, "run_times": {"this_property": ["Our DFT code, r²SCAN single point (40 atoms, 9 k-points): 25 s on 4 vCPUs (Intel Xeon Platinum 8259CL).", "Our DFT code, HSE06 single point with band energies (40 atoms, 9 k-points, bands at 1 k-point): 75 s on 32 vCPUs (AMD EPYC).", "Our DFT code, r²SCAN single point with band energies (40 atoms, 25 k-points, bands at 4 k-points): 55 s on 4 vCPUs (Intel Xeon Platinum 8259CL).", "Our DFT code, r²SCAN DFPT Γ-point phonons, permittivity and Born charges with their ground state (40 atoms, 25 k-points, further k-points of its own for the field's response): 10 s on one H100 GPU.", "pydefect, finite-size charge corrections, 12 runs: 2 to 4 s each on 4 vCPUs, summing to 30 s.", "Its runs, timed or not, include those on the perfect crystal, and any on an element, but not those behind its hull of competing phases."]}}